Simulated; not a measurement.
{"formula": "Ba3In9Bi2", "space_group": "Immm", "property": "optical response and colour of a metal", "method": {"name": "r²SCAN", "program": "dft", "known_error": "In our tests on 21 metals, its reflectance near 633 nm missed the measured one by 4 percentage points in the median, but by 19 to 28 in copper, TiN and AuAl₂, and in an earlier test by 38 in VN."}, "notes": ["The spectrum is that of independent particles, without local fields or spin–orbit coupling. The free electrons' damping isn't calculated, but taken as 0.1 eV. The transitions between bands are smeared by 0.1 eV, and their lifetimes, which would smooth peaks and dips, are left out.", "A reflectance is a flat surface's at normal incidence, and the colour is that of its mirror reflection in daylight. They and ε are means over polarisations. The film is free-standing and has that mean ε, and the sunlight is AM1.5G. The sphere is far smaller than the wavelength, and a value for a range is a mean over photon energy.", "The lowest plasmon is taken as the first energy at which ε₁ rises through zero with an ε₂ under 2, or under 5 if that zero is sharp. The strongest peak of energy loss can lie far higher. Over 8 eV ε₁ often grazes zero, so the plasmon can be many eV wide, and another zero could have counted. Its energy hasn't been tested against measurement."], "values": {"unscreened_plasma_energy_of_free_electrons_eV": 3.95, "least_unscreened_plasma_energy_over_polarisations_eV": 2.93, "polarisation_of_plasmon_and_onset": "along c", "lowest_plasmon_eV": 10.44, "interband_onset_eV": null, "reflectance_percent": {"450 nm": 59, "550 nm": 59, "633 nm": 61, "650 nm": 61}, "permittivity_at_633_nm": {"ε1": -5.5, "ε2": 22}, "interband_ε2": {"0.5 eV": 84, "0.75 eV": 45, "1 eV": 33, "1.25 eV": 28, "1.5 eV": 24, "2 eV": 21, "3 eV": 14, "5 eV": 4.2}, "plasmonic_quality_−ε1/ε2_at_633_nm": 0.25, "colour_CIELAB": {"L*": 82, "a*": 1, "b*": 0, "C*": 1}, "sunlight_absorbed_by_an_opaque_piece_percent": 36, "daylight_through_a_10_nm_film_percent": 22, "width_of_hyperbolic_range_eV": 0.0, "absorption_of_a_small_sphere_in_water_um2_per_um3": {"400 to 700 nm": 14, "700 to 1350 nm": 4.8}, "mean_interband_ε2_from_800_to_2500_nm": 38}, "structure": {"cell": {"a": 4.964, "b": 11.355, "c": 15.686}, "sites": [["Ba", "2a", 0, 0, 0], ["Ba", "4i", 0, 0, 0.3208], ["In", "2d", 0.5, 0, 0.5], ["In", "8l", 0, 0.2693, 0.1491], ["In", "8l", 0, 0.3726, 0.3265], ["Bi", "4h", 0, 0.2326, 0.5]], "relaxed_in": "r²SCAN", "starting_structure": "a calculated one from the Alexandria database"}, "ground_state": {"method": "r²SCAN", "program": "dft", "energy_above_hull_meV_per_atom": 71, "magnetic_order": "none"}, "notes_on_the_results": {"notes": ["The free electrons' plasma energy is 3.95 eV (4.1 along a, 2.9 along b and 4.6 along c). The plasmon is given for light polarised along c, where the crystal conducts best. With the transitions between bands, the lowest plasmon lies at 10.44 eV, where that polarisation's ε₁ rises through zero and ε₂, with the free electrons' part, is 0.24.", "For light polarised along c, the ε₂ of the transitions between bands is already over 1 at 0.3 eV, the lowest energy that is looked at, so no onset is given. A clear window, in which it stays under 1 just above the plasmon, is looked for only where the plasmon lies under 5 eV.", "At 633 nm, depending on the polarisation, it reflects 59% along a, 58% along b and 66% along c, a contrast of 8 points.", "The absorption of a small sphere of it in water has no strong, clear peak between 0.5 and 5 eV, but rises to 119 μm² per μm³ by 5 eV. The sphere's plasmon needs ε₁ near −3.5 and a small ε₂.", "From 0.94 eV to 1.94 eV, ε₁ is negative for one polarisation and positive for another. But to count as hyperbolic it has to be larger in size than ε₂ in both, and no such range is 0.05 eV wide. Within that stretch it comes nearest at 1.60 eV, where ε is −6.6 + 22i along a, 5.7 + 25i along b and −14 + 24i along c."]}, "run_times": {"this_property": ["r²SCAN single point with independent-particle optics (14 atoms, 135 k-points, 224 bands, k·p interpolation between the k-points): 3.4 min on 4 vCPUs (AMD EPYC)."]}}